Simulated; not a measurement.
{"formula": "InAs", "space_group": "P6_3mc", "property": "point defect", "of": {"defect": "O on As's site"}, "method": {"name": "r²SCAN+rVV10 supercell at one k-point, searched from several starting structures in PBEsol, corrected for its size, and set against HSE06's band edges", "program": "VASP 6.6.1, with our DFT code for the band edges and the permittivity, and pydefect 0.10.1 for the correction", "known_error": "Twenty donors' levels were 0.15 eV from measured ones on average, but the seven deeper than 0.1 eV were 0.4 off and the worst 1.4; formation energies were 0.5 eV off for Schottky and Frenkel pairs, nearly all in halides, and a like calculation of neutral oxygen vacancies was 0.8 eV off."}, "notes": ["Charges from +1 to −1 were calculated, in a supercell of 48 atoms whose images lie 11.1 Å apart. There, at one mean-value k-point, away from Γ, VASP relaxed eight defect structures with PBEsol, and then, with r²SCAN+rVV10, the best at each charge that the defect held. A relaxation stops, often at its first step in the second functional, once it is predicted to gain under 4 meV more in the first or 8 meV in the second, and that gain is counted. One that runs out of steps may have up to 50 meV left. The size correction (after Kumagai and Oba) uses a static permittivity of 13.1 to 14.5 by axis, from our DFT code's perturbation theory with r²SCAN. That functional gives this crystal a direct gap of only 0.21 eV, so the permittivity is a rough one, from a coarse k-mesh that avoids the points of high symmetry.", "O₂ is taken as no richer than at 1000 K and 1 bar, and all else is at 0 K."], "caution": "Some of these results are doubtful; see the notes after them.", "values": {"host_band_gap_eV": 0.47, "stable_charges": [1, 0], "transition_levels": [{"charges": "+1/0", "above_valence_band_eV": 0.46, "below_conduction_band_eV": 0.0, "kind": "shallow donor"}], "formation_energy_with_fermi_level_at_valence_band_top_eV": {"+1": 1.2, "0": 1.66}, "formation_energy_with_fermi_level_in_mid_gap_eV": 1.43, "growth_for_these_energies": {"favours_the_defect": "most", "chemical_potentials_from_elements_at_0_K_eV": {"O": -3.18, "As": -0.71}, "in_equilibrium_with": ["elemental In", "solid In₂O₃ from the Materials Project"]}}, "structure": {"cell": {"a": 4.291, "c": 7.054}, "sites": [["In", "2b", "1/3", "2/3", 0], ["As", "2b", "1/3", "2/3", 0.3743]], "relaxed_in": "r²SCAN+rVV10", "starting_structure": "a calculated one from the Open Quantum Materials Database"}, "ground_state": {"method": "r²SCAN+rVV10", "program": "our DFT code", "energy_above_hull_meV_per_atom": 7, "magnetic_order": "none"}, "notes_on_the_results": {"notes": ["Aligned by the mean electrostatic potential, HSE06's valence-band top lies 0.14 eV below r²SCAN+rVV10's, and its conduction-band bottom 0.15 eV above r²SCAN+rVV10's, whose gap is 0.18 eV with the supercell's settings. Unless it is said below, a deep level stays put while those edges move, so its depth changes by that edge's shift.", "The level (+1/0) is shallow: no deeper state of its electron was found by a search that began in PBEsol, and a hydrogen-like model with a calculated band mass of 0.05 free-electron masses binds it by under 0.01 eV.", "At a charge of +1, it has 4 In at 2.34 Å, where As had 4 In at 2.63 Å.", "With the Fermi level at the valence-band top, the formation energy is 2.80 eV at a charge of −1. By these runs that charge is never stable, and in a larger cell the defect may not keep it.", "With so narrow a gap in r²SCAN the bands are far from parabolic, so the band mass is rough, and so is a shallow level's depth. Only the nearest neighbours are listed, so longer bonds may be left out.", "The remaining notes are on the crystal's structure and ground state.", "The crystal lies 7 meV per atom above another structure of this formula, a measured one (COD 1537448) in space group F-43m.", "In r²SCAN+rVV10, a gap as narrow as this crystal's is often half the real one, or less."]}, "run_times": {"this_property": ["Our DFT code, r²SCAN single point, 2 runs (4 atoms): 6 s (108 k-points) and 10 s (486 k-points) on 4 vCPUs (Intel Xeon).", "Our DFT code, r²SCAN single point with band energies, 3 runs (4 atoms): from 6 s (245 k-points, bands at 3 k-points) to 14 s (245 k-points, bands at 112 k-points) on 4 vCPUs, summing to 28 s.", "Our DFT code, HSE06 single point (4 atoms, 196 k-points): 16 s on 16 vCPUs (AMD EPYC).", "Our DFT code, HSE06 single point with band energies (4 atoms, 196 k-points, bands at 3 k-points): 43 s on 16 vCPUs (AMD EPYC).", "Our DFT code, r²SCAN DFPT permittivity and Born charges with their ground state (4 atoms, 75 k-points): 95 s on 4 vCPUs (AMD EPYC).", "Our DFT code, r²SCAN DFPT Γ-point phonons with their ground state (4 atoms, 75 k-points): 3.8 min on 4 vCPUs (AMD EPYC).", "pydefect, finite-size charge corrections, 8 runs: 2 s each on 4 vCPUs (Intel Xeon), summing to 16 s.", "Its runs, timed or not, include those on the perfect crystal, and any on an element, but not those behind its hull of competing phases."]}}